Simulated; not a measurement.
{"formula": "CaZnGa4", "space_group": "Cmcm", "property": "optical response and colour of a metal", "method": {"name": "r²SCAN", "program": "dft", "known_error": "In our tests on 21 metals, its reflectance near 633 nm missed the measured one by 4 percentage points in the median, but by 19 to 28 in copper, TiN and AuAl₂, and in an earlier test by 38 in VN."}, "notes": ["The spectrum is that of independent particles, without local fields or spin–orbit coupling. The free electrons' damping isn't calculated, but taken as 0.1 eV. The transitions between bands are smeared by 0.1 eV, and their lifetimes, which would smooth peaks and dips, are left out.", "A reflectance is a flat surface's at normal incidence, and the colour is that of its mirror reflection in daylight. They and ε are means over polarisations. The film is free-standing and has that mean ε, and the sunlight is AM1.5G. The sphere is far smaller than the wavelength, and a value for a range is a mean over photon energy.", "The lowest plasmon is taken as the first energy at which ε₁ rises through zero with an ε₂ under 2, or under 5 if that zero is sharp. The strongest peak of energy loss can lie far higher. Over 8 eV ε₁ often grazes zero, so the plasmon can be many eV wide, and another zero could have counted. Its energy hasn't been tested against measurement."], "values": {"unscreened_plasma_energy_of_free_electrons_eV": 5.42, "least_unscreened_plasma_energy_over_polarisations_eV": 4.95, "polarisation_of_plasmon_and_onset": "along a", "lowest_plasmon_eV": 13.43, "interband_onset_eV": null, "reflectance_percent": {"450 nm": 72, "550 nm": 73, "633 nm": 75, "650 nm": 75}, "permittivity_at_633_nm": {"ε1": -22, "ε2": 28}, "interband_ε2": {"0.5 eV": 142, "0.75 eV": 105, "1 eV": 70, "1.25 eV": 44, "1.5 eV": 36, "2 eV": 26, "3 eV": 14, "5 eV": 4.3}, "plasmonic_quality_−ε1/ε2_at_633_nm": 0.78, "colour_CIELAB": {"L*": 89, "a*": 0, "b*": 1, "C*": 1}, "sunlight_absorbed_by_an_opaque_piece_percent": 24, "daylight_through_a_10_nm_film_percent": 14, "width_of_hyperbolic_range_eV": 0.0, "absorption_of_a_small_sphere_in_water_um2_per_um3": {"400 to 700 nm": 9.5, "700 to 1350 nm": 2.6}, "mean_interband_ε2_from_800_to_2500_nm": 73}, "structure": {"cell": {"a": 4.154, "b": 16.178, "c": 6.734}, "sites": [["Ca", "4c", 0, 0.3841, 0.25], ["Zn", "4c", 0, 0.7335, 0.25], ["Ga", "4a", 0, 0, 0], ["Ga", "4c", 0, 0.5703, 0.25], ["Ga", "8f", 0, 0.1719, 0.0567]], "relaxed_in": "r²SCAN", "starting_structure": "a calculated one from the Alexandria database"}, "ground_state": {"method": "r²SCAN", "program": "dft", "energy_above_hull_meV_per_atom": 106, "magnetic_order": "none"}, "notes_on_the_results": {"notes": ["The free electrons' plasma energy is 5.42 eV (6.0 along a, 5.0 along b and 5.2 along c). The plasmon is given for light polarised along a, where the crystal conducts best. With the transitions between bands, the lowest plasmon lies at 13.43 eV, where that polarisation's ε₁ rises through zero and ε₂, with the free electrons' part, is 0.20.", "For light polarised along a, the ε₂ of the transitions between bands is already over 1 at 0.3 eV, the lowest energy that is looked at, so no onset is given. A clear window, in which it stays under 1 just above the plasmon, is looked for only where the plasmon lies under 5 eV.", "At 633 nm, by axis, ε is −26 + 24i along a, −28 + 28i along b and −11 + 31i along c. Depending on the polarisation, it reflects 79% along a, 79% along b and 67% along c, a contrast of 11 points by the unrounded values.", "The absorption of a small sphere of it in water has no strong, clear peak between 0.5 and 5 eV, but rises to 82 μm² per μm³ by 5 eV. The sphere's plasmon needs ε₁ near −3.5 and a small ε₂."]}, "run_times": {"this_property": ["r²SCAN single point with independent-particle optics (12 atoms, 360 k-points, 180-point k-mesh for the optics, 152 bands, k·p interpolation between the k-points): 2.1 min on 4 vCPUs (AMD EPYC)."]}}